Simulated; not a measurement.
{"formula": "YbAuZn", "space_group": "Pnma", "property": "relaxed structure and formation energy", "method": {"name": "r²SCAN", "program": "our DFT code", "known_error": "On alloys and other crystals with few anions or none in our tests, it missed measured formation enthalpies by 0.05 eV per atom and volumes by 1.5% on average."}, "notes": ["The values with spin–orbit coupling rest on a further run, with no atom moved. All the others leave it out. In our tests on six compounds, our DFT code and VASP differed by 0.01 eV per atom on average in the coupling's effect on the formation energy.", "The hull is built from a list of measured and predicted phases of these elements, in the same method. Most of those were relaxed by a learned potential and then loosely by DFT, which in a few left the potential's cell as it was.", "In our tests the cohesive energies of 22 transition metals missed by 0.4 eV per atom on average, and a compound carries its elements' errors in proportion.", "The states at the Fermi level are averaged over about 0.1 eV.", "The formation energy is relative to fcc Yb, fcc Au and hcp Zn.", "Our list of phases has no other structure of this formula, so none was compared.", "r²SCAN binds trivalent Yb too weakly, by about 0.6 eV for each Yb atom beyond its usual error, and divalent YbCl₂ by 0.4, in our tests against measurement. It also puts Yb's filled 4f levels too high, which narrows the gap of a compound of divalent Yb or closes it."], "caution": "Some of these results are doubtful; see the notes after them.", "structure": {"cell": {"a": 7.013, "b": 4.476, "c": 7.782}, "sites": [["Yb", "4c", 0.0092, 0.25, 0.2002], ["Au", "4c", 0.2825, 0.25, 0.9028], ["Zn", "4c", 0.1777, 0.25, 0.5769]], "relaxed_in": "r²SCAN", "before_relaxation": {"source": "a calculated one from the Materials Project", "space_group": "Pnma", "cell": {"a": 7.14, "b": 4.356, "c": 8.163}, "sites": [["Yb", "4c", 0.0275, 0.25, 0.1911], ["Au", "4c", 0.2676, 0.25, 0.8853], ["Zn", "4c", 0.1556, 0.25, 0.5675]]}}, "values": {"formation_energy_eV_per_atom": -0.725, "energy_above_hull_meV_per_atom": 0, "cohesive_energy_eV_per_atom": 3.03, "band_gap_eV": 0.0, "states_at_fermi_level_per_eV_per_atom": 0.77, "unenhanced_sommerfeld_coefficient_mJ_per_K2_per_mol_of_atoms": 1.83, "density_g_per_cm3": 11.84, "volume_Å3_per_atom": 20.36, "magnetic_order": "none", "formation_energy_with_spin_orbit_eV_per_atom": -0.759, "band_gap_with_spin_orbit_eV": 0.0, "states_at_fermi_level_with_spin_orbit_per_eV_per_atom": 1.2, "dimensions_of_bonding": 3, "is_polar": false, "nearest_neighbours_Å": {"Au–Zn": 2.63, "Yb–Au": 3.01}, "neighbours": {"Yb": "6 Au at 3.01 to 3.48 Å, 6 Zn at 3.12 to 3.28 Å and 2 Yb at 3.59 Å", "Au": "4 Zn (2 at 2.63, 1 at 2.64 and 1 at 2.78 Å) and 6 Yb at 3.01 to 3.48 Å", "Zn": "4 Au (2 at 2.63, 1 at 2.64 and 1 at 2.78 Å) and 6 Yb at 3.12 to 3.28 Å"}, "shortest_distances_of_other_pairs_Å": {"Zn–Zn": 3.56}, "lowest_mixture_of_other_formulas": [{"formula": "Yb4Au5Zn3", "space_group": "Pm", "share_of_atoms": 0.5, "formation_energy_eV_per_atom": -0.756, "structure_is_by_analogy": true}, {"formula": "YbAu", "space_group": "Pnma", "share_of_atoms": 0.25, "formation_energy_eV_per_atom": -0.946, "structure_is_from": "the Materials Project"}, {"formula": "YbZn5", "space_group": "P6/mmm", "share_of_atoms": 0.25, "formation_energy_eV_per_atom": -0.3, "structure_is_by_analogy": true}], "energy_above_that_mixture_meV_per_atom": -36}, "notes_on_the_results": {"notes": ["DFT reaches this structure both by itself and after a learned potential has taken the relaxation's first steps. No distortion of lower symmetry was looked for, except any that an order of spins or orbitals brings, so the crystal may be unstable against one.", "The relaxed crystal is itself among the listed phases, one from the Materials Project, and the Materials Project or the COD lists a sample in its space group.", "No lower state came from starting with parallel or opposed spins.", "Spin–orbit coupling's change in the states at the Fermi level is so large that it may come from a sharp peak in the density of states, and is then unreliable."]}, "run_times": {"relaxation_and_ground_state": ["Our DFT code, r²SCAN single point, 8 runs (12 atoms): from 32 s (144 k-points, light settings) to 3.0 min (144 k-points, spin-polarised, light settings) on 4 vCPUs (AMD EPYC), summing to 14 min.", "Our DFT code, r²SCAN single point, 4 runs: from 27 s (12 atoms, 400 k-points) to 97 s (12 atoms, 144 k-points, spin-polarised, light settings) on 16 vCPUs, summing to 4.7 min.", "Our DFT code, r²SCAN relaxation, 2 runs (12 atoms): 70 s (144 k-points, 6 steps) and 82 s (400 k-points, 4 steps) on 16 vCPUs (AMD EPYC).", "Our DFT code, r²SCAN relaxation (12 atoms, 60 k-points, 8 steps): 2.6 min on 4 vCPUs (AMD EPYC).", "Our DFT code, r²SCAN single point with band energies (12 atoms, 200 k-points, bands at 176 k-points): 35 s on 16 vCPUs (AMD EPYC).", "Our DFT code, r²SCAN single point with density of states (12 atoms, 108 k-points, 864-point k-mesh for the density of states): 19 s on 16 vCPUs (AMD EPYC).", "Our DFT code, r²SCAN+SOC single point with density of states (12 atoms, 108 k-points, 864-point k-mesh for the density of states): 7.1 min on 16 vCPUs (AMD EPYC).", "Together these used 5.1 vCPU-hours."]}}